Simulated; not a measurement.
{"series": "Permittivity and gap: perovskite SrTiO₃ with 4 M for Sr in 8 formula units, with its cations in a quasi-random order, as a (001) film at +3% biaxial strain", "what_changes": "M", "about": "These values are gathered from the members' own records, and the series may have further members that aren't given here. A pair of members is compared in the methods that have both. The methods disagree on it if two put it in opposite orders, each by more than any stated margin, and it's otherwise too close to tell if one is within that margin. Signs are counted likewise. A percentage is null where the mean size is within the margin. Agreement between methods doesn't show that they're right.", "quantities": [{"quantity": "1000 over the static permittivity normal to the film", "methods_and_checks": ["DFT in VASP at 0 K, in small ordered cells, from structures that the learned potential PET-MAD proposed. Each functional has its own relaxations. A ferroelectric cell's permittivity is that of one frozen domain. So a dopant or strain that makes it more polar can lower it here, and yet raise it at room temperature, by bringing the Curie point nearer. No such permittivity has a check against measurements. Of the checks against measurements that bear on such cells, r²SCAN+rVV10 passed 2 and missed 4, as the members' records say. It missed the check of changes with doping and alloying. A doped cell is one arrangement in one shape of cell, either of which can decide the sign of a change. Undoped SrTiO₃ is slightly ferroelectric here in r²SCAN+rVV10 and PBEsol, but not in the LDA, so a change that undoes this can raise its permittivity. The real crystal isn't polar even when cold, because of its ions' quantum motion, which is left out here."], "members": [{"member": "Ba", "note": "As the cell repeats, its added Ba atoms form an endless network of sites under 4 Å apart. By formal charges, its ions' shifts give a polarisation in µC/cm² of 31.6 in r²SCAN+rVV10, 32.7 in PBEsol and 30.2 in the LDA. Its own record lists a doubt.", "r²SCAN+rVV10": 14.9, "PBEsol": 14.4, "LDA": 16.0}, {"member": "Ca", "note": "As the cell repeats, its added Ca atoms form an endless network of sites under 4 Å apart. Its own record lists a doubt."}]}, {"quantity": "1000 over the mean static permittivity", "methods_and_checks": ["DFT in VASP at 0 K, in small ordered cells, from structures that the learned potential PET-MAD proposed. Each functional has its own relaxations. A ferroelectric cell's permittivity is that of one frozen domain. So a dopant or strain that makes it more polar can lower it here, and yet raise it at room temperature, by bringing the Curie point nearer. No such permittivity has a check against measurements. Of the checks against measurements that bear on such cells, r²SCAN+rVV10 passed 2 and missed 4, as the members' records say. It missed the check of changes with doping and alloying. A doped cell is one arrangement in one shape of cell, either of which can decide the sign of a change. Undoped SrTiO₃ is slightly ferroelectric here in r²SCAN+rVV10 and PBEsol, but not in the LDA, so a change that undoes this can raise its permittivity. The real crystal isn't polar even when cold, because of its ions' quantum motion, which is left out here."], "members": [{"member": "Ba", "note": "As the cell repeats, its added Ba atoms form an endless network of sites under 4 Å apart. By formal charges, its ions' shifts give a polarisation in µC/cm² of 31.6 in r²SCAN+rVV10, 32.7 in PBEsol and 30.2 in the LDA. Its own record lists a doubt.", "r²SCAN+rVV10": 22.3, "PBEsol": 20.8, "LDA": 20.5}, {"member": "Ca", "note": "As the cell repeats, its added Ca atoms form an endless network of sites under 4 Å apart. Its own record lists a doubt."}]}, {"quantity": "the permittivity between fields of ±1 MV/cm normal to the film", "methods_and_checks": ["DFT in VASP at 0 K, in small ordered cells, from structures that the learned potential PET-MAD proposed. Each functional has its own relaxations. Of the checks against measurements that bear on such cells, r²SCAN+rVV10 passed none and missed 1, as the members' records say. A doped cell is one arrangement in one shape of cell, either of which can decide the sign of a change."], "members": [{"member": "Ba", "note": "As the cell repeats, its added Ba atoms form an endless network of sites under 4 Å apart. Its own record lists a doubt.", "r²SCAN+rVV10": 65.7, "PBEsol": 68.0, "LDA": 61.6}, {"member": "Ca", "note": "As the cell repeats, its added Ca atoms form an endless network of sites under 4 Å apart. Its own record lists a doubt."}]}, {"quantity": "the gap, in eV", "methods_and_checks": ["DFT in VASP at 0 K, in small ordered cells, from structures that the learned potential PET-MAD proposed. Each functional has its own relaxations, but for the hybrids and any G₀W₀, which are on the r²SCAN+rVV10 structures. Of the checks against measurements that bear on such cells, HSE06 passed 1 and missed none, as the members' records say. A doped cell is one arrangement in one shape of cell, either of which can decide the sign of a change."], "members": [{"member": "Ba", "note": "As the cell repeats, its added Ba atoms form an endless network of sites under 4 Å apart. Its own record lists a doubt.", "r²SCAN+rVV10": 2.73, "PBEsol": 2.33, "LDA": 2.23, "HSE06": 3.86, "dielectric-dependent hybrid": 3.96}, {"member": "Ca", "note": "As the cell repeats, its added Ca atoms form an endless network of sites under 4 Å apart. Its own record lists a doubt.", "r²SCAN+rVV10": 2.86, "PBEsol": 2.52, "LDA": 2.4, "HSE06": 4.02, "dielectric-dependent hybrid": 4.15}], "agreement": {"margin": 0.02, "all methods": {"on_each_member's_sign": {"agree": 2, "disagree": 0}, "on_each_pair's_order": {"agree": 1, "disagree": 0}}, "PBEsol against r²SCAN+rVV10": {"on_each_member's_sign": {"agree": 2, "disagree": 0}, "on_each_pair's_order": {"agree": 1, "disagree": 0}, "mean_difference": -0.37, "mean_absolute_difference_as_percent_of_the_mean_size": 13.2, "mean_absolute_difference_in_changes_between_members_as_percent_of_their_mean_size": 46.2}, "LDA against r²SCAN+rVV10": {"on_each_member's_sign": {"agree": 2, "disagree": 0}, "on_each_pair's_order": {"agree": 1, "disagree": 0}, "mean_difference": -0.48, "mean_absolute_difference_as_percent_of_the_mean_size": 17.2, "mean_absolute_difference_in_changes_between_members_as_percent_of_their_mean_size": 30.8}, "HSE06 against r²SCAN+rVV10": {"on_each_member's_sign": {"agree": 2, "disagree": 0}, "on_each_pair's_order": {"agree": 1, "disagree": 0}, "mean_difference": 1.14, "mean_absolute_difference_as_percent_of_the_mean_size": 41.0}, "dielectric-dependent hybrid against r²SCAN+rVV10": {"on_each_member's_sign": {"agree": 2, "disagree": 0}, "on_each_pair's_order": {"agree": 1, "disagree": 0}, "mean_difference": 1.26, "mean_absolute_difference_as_percent_of_the_mean_size": 45.1, "mean_absolute_difference_in_changes_between_members_as_percent_of_their_mean_size": 46.2}}}]}